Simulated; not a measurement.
{"formula": "BaPd4In6", "space_group": "P-6m2", "property": "optical response and colour of a metal", "method": {"name": "r²SCAN", "program": "dft", "known_error": "In our tests on 21 metals, its reflectance near 633 nm missed the measured one by 4 percentage points in the median, but by 19 to 28 in copper, TiN and AuAl₂, and in an earlier test by 38 in VN."}, "notes": ["The spectrum is that of independent particles, without local fields or spin–orbit coupling. The free electrons' damping isn't calculated, but taken as 0.1 eV. The transitions between bands are smeared by 0.1 eV, and their lifetimes, which would smooth peaks and dips, are left out.", "A reflectance is a flat surface's at normal incidence, and the colour is that of its mirror reflection in daylight. They and ε are means over polarisations. The film is free-standing and has that mean ε, and the sunlight is AM1.5G. The sphere is far smaller than the wavelength, and a value for a range is a mean over photon energy.", "The lowest plasmon is taken as the first energy at which ε₁ rises through zero with an ε₂ under 2, or under 5 if that zero is sharp. The strongest peak of energy loss can lie far higher. Over 8 eV ε₁ often grazes zero, so the plasmon can be many eV wide, and another zero could have counted. Its energy hasn't been tested against measurement."], "values": {"unscreened_plasma_energy_of_free_electrons_eV": 4.89, "least_unscreened_plasma_energy_over_polarisations_eV": 3.94, "polarisation_of_plasmon_and_onset": "along c", "lowest_plasmon_eV": 11.02, "interband_onset_eV": null, "reflectance_percent": {"450 nm": 53, "550 nm": 68, "633 nm": 71, "650 nm": 72}, "permittivity_at_633_nm": {"ε1": -13, "ε2": 14}, "interband_ε2": {"0.5 eV": 107, "0.75 eV": 76, "1 eV": 39, "1.25 eV": 28, "1.5 eV": 23, "2 eV": 13, "3 eV": 8.0, "5 eV": 5.2}, "plasmonic_quality_−ε1/ε2_at_633_nm": 0.9, "colour_CIELAB": {"L*": 85, "a*": 0, "b*": 12, "C*": 12}, "sunlight_absorbed_by_an_opaque_piece_percent": 30, "daylight_through_a_10_nm_film_percent": 33, "width_of_hyperbolic_range_eV": 0.0, "absorption_of_a_small_sphere_in_water_um2_per_um3": {"400 to 700 nm": 24, "700 to 1350 nm": 3.7}, "mean_interband_ε2_from_800_to_2500_nm": 51}, "structure": {"cell": {"a": 7.884, "c": 4.425}, "sites": [["Ba", "1a", 0, 0, 0], ["Pd", "1c", "1/3", "2/3", 0], ["Pd", "3k", 0.7901, 0.2099, 0.5], ["In", "3j", 0.5343, 0.4657, 0], ["In", "3k", 0.1991, 0.8009, 0.5]], "relaxed_in": "r²SCAN", "starting_structure": "a calculated one from the Alexandria database"}, "ground_state": {"method": "r²SCAN", "program": "dft", "energy_above_hull_meV_per_atom": 3, "magnetic_order": "none"}, "notes_on_the_results": {"notes": ["The free electrons' plasma energy is 4.89 eV (3.9 across c and 6.4 along c). The plasmon is given for light polarised along c, where the crystal conducts best. That polarisation's ε₁ first rises through zero at 2.87 eV, but with an ε₂ of 6.0 that is too damped to count as a plasmon. The lowest zero that is sharp, or has little loss, is the plasmon at 11.02 eV.", "For light polarised along c, the ε₂ of the transitions between bands is already over 1 at 0.3 eV, the lowest energy that is looked at, so no onset is given. A clear window, in which it stays under 1 just above the plasmon, is looked for only where the plasmon lies under 5 eV.", "At 633 nm, depending on the polarisation, it reflects 68% across c and 77% along c, a contrast of 9 points.", "The absorption of a small sphere of it in water has no strong, clear peak between 0.5 and 5 eV, but rises to 91 μm² per μm³ by 5 eV. The sphere's plasmon needs ε₁ near −3.5 and a small ε₂.", "From 2.88 eV to 3.24 eV, ε₁ is negative for one polarisation and positive for another. But to count as hyperbolic it has to be larger in size than ε₂ in both, and no such range is 0.05 eV wide. Within that stretch it comes nearest at 3.08 eV, where ε is −4.0 + 8.3i across c and 1.6 + 8.7i along c."]}, "run_times": {"this_property": ["r²SCAN single point with independent-particle optics (11 atoms, 360 k-points, 176 bands, k·p interpolation between the k-points): 2.8 min on 4 vCPUs (AMD EPYC)."]}}